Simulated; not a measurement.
{"formula": "Mg7NiO8", "space_group": "P4/mmm", "property": "pair of antisites", "of": {"defect": "Mg and Ni on each other's sites", "charge": 0}, "method": {"name": "r²SCAN+U (U = 2.4 eV on Ni) supercell, relaxed in a fixed cell", "program": "dft", "known_error": "It wasn't checked against measurement; in our tests larger cells changed it by up to 0.52 eV, and may change it by more where the two atoms aren't neighbours or leave their sites."}, "notes": ["Two nearby atoms of unlike elements, from among Mg and Ni, were exchanged in an antiferromagnetic supercell of 128 atoms that repeats every 11.9 Å, and all atoms were relaxed in the fixed cell.", "Only the neutral defect was calculated, though in a crystal with a gap a charged one may cost less.", "An element's sites are numbered in the order in which the structure lists them.", "The remaining notes are on the crystal's structure and ground state.", "In our tests on oxides of divalent Mn or Ni, the gap in r²SCAN with a U was mostly too narrow, by up to 1.8 eV.", "r²SCAN+U can choose the wrong magnetic order, or give one to a crystal that really has none."], "caution": "Some of these results are doubtful; see the notes after them.", "structure": {"cell": {"a": 4.203, "c": 8.399}, "sites": [["Mg", "1a", 0, 0, 0], ["Mg", "1b", 0, 0, 0.5], ["Mg", "1c", 0.5, 0.5, 0], ["Mg", "4i", 0, 0.5, 0.2513], ["Ni", "1d", 0.5, 0.5, 0.5], ["O", "2e", 0, 0.5, 0.5], ["O", "2f", 0, 0.5, 0], ["O", "2g", 0, 0, 0.2508], ["O", "2h", 0.5, 0.5, 0.2491]], "relaxed_in": "r²SCAN+U (U = 2.4 eV on Ni)", "starting_structure": "a calculated one, made by putting other elements into a structure from the Materials Project or the Crystallography Open Database and relaxing it with the learned potential PET-OMat"}, "values": {"energy_to_exchange_two_nearby_atoms_eV": 0.05}, "ground_state": {"method": "r²SCAN+U", "program": "dft", "energy_above_hull_meV_per_atom": 1, "magnetic_order": "antiferromagnetic"}, "notes_on_the_results": {"notes": ["The cheapest pair is Mg3–Ni (4.20 Å), whose exchange takes 0.05 eV.", "The mean distance to the atoms that were nearest to each site goes from 2.10 to 2.11 Å with Ni on Mg3's site (6 O) and from 2.10 to 2.09 Å with Mg on Ni's site (6 O).", "The exchanged atoms' moments: Ni +1.7 μB, against −1.7 on its own site. Each is counted in a sphere whose size follows the atom's shortest bond, so part of a change can come from that. It has a net moment of 4.00 μB. The crystal's gap in r²SCAN+U is 4.09 eV, and the swap leaves no level deep in it, and no free electrons or holes.", "With a U, electrons can settle in several states. Those beside the swap weren't fully searched, and no start moved an electron between atoms, so a lower state may have been missed.", "A learned potential (PET-OMat) gave DFT its first guesses, and found no other low minimum by pushing the atoms around this pair, leaving aside any in which it goes back. Also relaxed: Mg1–Ni (5.14 Å), 0.01 eV higher; Mg4–Ni (2.96 Å), 0.02 eV higher; Mg2–Ni (2.97 Å), 0.06 eV higher."]}, "run_times": {"this_property": ["The learned potential PET-OMat, relaxations of a supercell with an antisite pair (128 atoms, 4 defect positions): 53 s on 16 vCPUs (AMD EPYC).", "r²SCAN+U relaxation in a fixed cell, 7 runs (128 atoms, 2×2×2 k-mesh, spin-polarised): from 45 s (2 steps) to 75 s (4 steps) on 16 vCPUs (AMD EPYC), summing to 6.5 min.", "r²SCAN+U single point, 8 runs (128 atoms, spin-polarised): from 30 s (2×2×2 k-mesh) to 1.8 min (16 k-points) on 16 vCPUs (AMD EPYC), summing to 8.6 min.", "r²SCAN+U single point, 2 runs (32 atoms, spin-polarised): 16 s (32 k-points) and 22 s (64 k-points) on 4 vCPUs (AMD EPYC).", "Together these used 4.3 vCPU-hours.", "Its runs, timed or not, include those on the perfect crystal."]}}